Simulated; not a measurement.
{"formula": "ZrZn2In", "space_group": "P4/mmm", "property": "electric field gradients and quadrupole couplings", "method": {"name": "r²SCAN", "program": "dft", "known_error": "In our tests on 74 crystals, 83 quadrupole couplings of various elements lay typically 10% from the measured ones, and within 25% four times in five, though small ones can be far off."}, "notes": ["The gradients are for atoms at rest. Vzz is the tensor's principal value of largest size. A coupling is the size of eQVzz/h, for the isotope's tabulated quadrupole moment Q (Stone, IAEA, INDC(NDS)-0833, 2021).", "Spin–orbit coupling is left out, which can move the gradients at and beside In. In our tests it moved some heavy elements' by next to nothing, and Bi's in Bi₂Se₃ by over half."], "caution": "Some of these results are doubtful; see the notes after them.", "values": {"sites": {"Zr": {"Vzz_1e21_V_per_m2": -2.08, "asymmetry": 0.0, "isotope": "91Zr", "quadrupole_coupling_size_MHz": 8.87, "highest_NQR_line_MHz": 2.66}, "Zn": {"Vzz_1e21_V_per_m2": 5.15, "asymmetry": 0.13, "isotope": "67Zn", "quadrupole_coupling_size_MHz": 15.2, "highest_NQR_line_MHz": 4.54}, "In": {"Vzz_1e21_V_per_m2": 15.2, "asymmetry": 0.0, "Vzz_axis": "along c", "isotope": "115In", "quadrupole_coupling_size_MHz": 283, "highest_NQR_line_MHz": 47.2}}}, "structure": {"cell": {"a": 4.2, "c": 4.106}, "sites": [["Zr", "1a", 0, 0, 0], ["Zn", "2e", 0, 0.5, 0.5], ["In", "1c", 0.5, 0.5, 0]], "relaxed_in": "r²SCAN", "starting_structure": "a calculated one, made by putting other elements into a structure from the Materials Project or the Crystallography Open Database and relaxing it with the learned potential PET-OMat"}, "ground_state": {"method": "r²SCAN", "program": "dft", "energy_above_hull_meV_per_atom": 0, "magnetic_order": "none"}, "notes_on_the_results": {"notes": ["By Löwdin's projections, In's p orbital along the axis of Vzz holds 0.88 electrons, and the two across it 1.01 each on average. These counts move charge from anions to cations, so they compare only between sites with like neighbours, and to about 0.03 electron. In our tests an imbalance of under 0.2 electron followed the gradient poorly.", "At Zr and Zn, a coarser mesh of k-points may change the gradient by up to a quarter, or by 0.04 × 10²¹ V/m² where it is small."]}, "run_times": {"this_property": ["r²SCAN single point with electric field gradients (4 atoms, 13,718 k-points): 15 s on 16 vCPUs (AMD EPYC).", "r²SCAN single point with electric field gradients (4 atoms, 5,488 k-points): 27 s on 4 vCPUs (AMD EPYC).", "r²SCAN single point (4 atoms, 2,816 k-points): 21 s on 4 vCPUs (AMD EPYC).", "Together these used 7.2 vCPU-minutes."]}}